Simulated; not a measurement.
{"title": "A matched pair for the selective deposition of Ru: Ru(tmm)(CO)₃, with aniline as the inhibitor, on Ru(0001) and on SiOCH", "precursor": "Ru(tmm)(CO)₃ [tricarbonyl(trimethylenemethane)ruthenium]", "inhibitor": "aniline", "co-reactant": "H₂ [hydrogen]", "series": ["Selective deposition: each precursor, after aniline, on two surfaces. The first is bare Ru(0001), and the second is methylated amorphous SiO₂ (a model of SiOCH), with 2.8 Si–CH₃ and 1.4 OH per nm²", "Selective deposition: Ru(tmm)(CO)₃ [tricarbonyl(trimethylenemethane)ruthenium], after each inhibitor, on two surfaces. The first is bare Ru(0001), and the second is methylated amorphous SiO₂ (a model of SiOCH), with 2.8 Si–CH₃ and 1.4 OH per nm²", "Selective deposition: Ru(tmm)(CO)₃ [tricarbonyl(trimethylenemethane)ruthenium], after aniline, on two surfaces. The first is bare Ru(0001), and the second is each member in turn"], "method": "Plane-wave PAW DFT, on periodic slabs. Learned potentials quenched any glass and proposed the poses and paths, and r²SCAN+rVV10 refined the lowest, so it gives the structures, bond lengths and charges. The other functionals' energies are single points on those structures, with hybrids only where the slab has a gap. A lower pose or path may exist, and only a few sorts of first reaction were searched. On a layer those were up to three sorts at what is left of the surface, and one attack on the inhibitor.", "known_errors": "Such calculations failed our test of whether they predict a measured selectivity. A kinetic rule, which we fixed beforehand, turned their energies into a call of growth on one surface, on the other, or with no selectivity. It was right for 22 of 50 published cases (44%), where always saying “no selectivity” is right for 25. Of the 25 selective cases it got 6 and had 3 backwards, and it called 9 of the other 25 selective. Where all the functionals agreed it was right for 19 of 38. On 24 further cases it got 11, as does that same guess. This tests the slabs, the energies and that rule together, and says nothing of any one energy's accuracy. The simpler comparisons of rates that are given here weren't tested themselves, and neither they nor the methods' agreement should be read as a forecast of whether or where a film grows. Each surface is one small, ideal patch, which is taken to stay as it is. A rate is that of the most reactive site that was found, however scarce, so a face with few such sites can seem as reactive as one with many. Steps, grain boundaries, dirt, later reactions, the precursor's decomposition in the gas and the growth of nuclei are left out, so a ratio of first steps' rates isn't a film's selectivity. This method's transition states missed our check against measurements: r²SCAN+rVV10 put 18 of 19, mostly of small molecules on silicon and metals, lower against the gas than experiments do, and was off by 0.38 eV on average (76% of their mean size, or 3.7 decades in a rate at 250 °C), and rev-vdW-DF2 by 0.30 eV (59%). A second check judged r²SCAN+rVV10's mean errors by pass marks that we fixed beforehand. Its measurements are mostly of small molecules, and its desorptions mostly of weakly bound ones, near 200 K. The 55 free-energy barriers to desorption from metals were 22% off, mostly too high, which passes, but is no better than guessing one value for all (rev-vdW-DF2 was 30% off, mostly too low, and misses). Without Au and Ag r²SCAN+rVV10's error is 32%, which would miss. The 31 on bare oxides and graphite were 18% off, which passes (rev-vdW-DF2 was 29% off, and misses). The 20 prefactors of desorption were 1.5 decades off, mostly too high, which only just passes, but is no better than guessing one value for all. The 16 free-energy barriers to a first reaction on metals were 26% off, mostly too low, which misses (rev-vdW-DF2 was 26% off, mostly too low, and misses). The 14 free-energy barriers to a layer's decomposition on metals were 51% off, mostly too high, which misses, and is no better than guessing one value for all (rev-vdW-DF2 was 50% off, and misses). The worst was four times too high, in a perfect layer that left its fragments no free site, and 3 more layers gave no value. The 10 chances that a precursor reacts at a collision were 4.2 decades off, too high in 8, which misses, and is no better than guessing one value for all (rev-vdW-DF2 was 4.0 decades off, too high in 8, and misses). About half of those references are our estimates from the dose that saturates a face, whereas the calculation is for its best site. The 12 chances that H₂ or CH₄ reacts at a collision with a metal were 1.6 decades off, too high in 12, which passes (rev-vdW-DF2 was 1.0 decades off, too high in 10, and passes). The 43 full layers' densities were 27% off, which misses. On metals the outcome was right for 42 of 43 molecules that react on heating, and 18 of 27 that leave whole, which misses. Another 5 of its slowest cases hadn't ended. No rate was checked for a precursor of Mo, Ru or Hf, on a native oxide, or for any precursor on a layer. The SiOCH slab may not be in its lowest form. ", "definitions": "Energies are electronic ones, in eV, with no zero-point term. A binding energy, a top and a reaction energy count from the surface and the molecule apart, and are negative where they lie lower. A reaction's top is its highest saddle, or what stands in for one, and its products may lie higher still. Its barrier is that top above the whole molecule's bound state, as it's given. No barrier was searched between that state and the gas or a path's start, so the desorption barrier is taken as the binding's size. A reaction's values are those of the site where its path was followed, and its product may lie lower at another. A table of the fastest reaction's rates takes each method's own fastest at each temperature. But on a layer each reaction's way in from the gas was followed too, and gives the top where it's the harder step. A layer's loss counts from the intact layer, with any co-reactant apart. It's that of one of the better-held molecules, so a weaker one may go sooner, and the last ones later. A method that has no value for it is given r²SCAN+rVV10's in the fates. Those and the uptakes are a freshly dosed layer's, before any co-reactant. A star marks what is bound to the surface, and ·H a molecule or ligand that has taken up a hydrogen.", "rates": {"about": "Rates are by transition-state theory, from each named method's energies on r²SCAN+rVV10's structures, with a value for each temperature. The spread is the range of the methods' logarithms. rev-vdW-DF2 and optB88-vdW are close kin, so their agreement shows little. Gases are ideal, with their translation, rigid rotation, symmetry number and spin. Calculated vibrations are r²SCAN+rVV10's harmonic ones, of the whole molecule and of the surface's light atoms that it engages. A small imaginary one counts as real, and any under 50 cm⁻¹ is raised to that. Estimated vibrations come from a rule of ours, which turns a gas's rigid motions into soft vibrations and is fitted to calculated ones, so their prefactors are only typical ones. On 919 calculated states, most of them outside that fit, it misses the free energy's thermal part by 12% on average (about 13-fold in a rate at 280 °C), and by far more with bulky ligands, so it's shifted to match a like calculated state where there is one. For a bulky precursor that is bonded or reacting on an insulator's layer, that shift instead comes from fits of ours to how tightly its structure is held, made on about 4,000 calculated states. With each face left out in turn, they miss those states' thermal part by 5% on average (about threefold in a rate at 250 °C). They're less sure in the most crowded states, and at a top that is no saddle. On a conductor's layer the same fits are used, and are less sure, since they were made on insulators. They're corrected there by half of their mean miss on the clean face, for that precursor or else for others. Every site is taken to cover 0.2 nm², to match the calculated one, to ignore its neighbours and to trap each molecule that strikes it while it's empty. Desorption follows from that by detailed balance. “At once” marks a constant over kT/h, about 10¹³ s⁻¹, where this theory fails and no spread is given. A reaction's rate is how fast an unreacted site is converted for good, if that were its only reaction. A product can fall back until its by-product leaves, or until a further step uses it up, which is assumed to take a second. Only the time that a site spends unreacted is counted, so a rate can exceed that step's. A layer's group that leaves as a molecule counts as lost only once it's in the gas. An H atom that splits off an arriving molecule on a metal is assumed not to return. The rate includes the wait for a molecule, so it can't exceed the collisions, and methods that all reach that limit may still differ on the barrier. Tunnelling, other conformers and a weakly bound molecule's free gliding are left out, so the spread isn't the whole error. These are single steps on an ideal face, and not rates of growth.", "celsius": [150, 250, 350], "pressures_Pa": {"precursor": 10, "inhibitor": 100, "co-reactant": 100}}, "surfaces": {"Ru(0001)": {"is": "bare Ru(0001)", "work_function_eV": {"r²SCAN+rVV10": 5.15}}, "SiOCH": {"is": "methylated amorphous SiO₂ (a model of SiOCH), with 2.8 Si–CH₃ and 1.4 OH per nm²", "note": "This is one patch of 1.5 nm² of one glass, whose sites differ from each other and from other patches'. It has strained small rings, and hollows about 5 Å deep. Its methyls are all on top, where a real low-k film also has them inside, and often pores.", "slab's_band_edges_from_the_vacuum_eV": {"r²SCAN+rVV10": {"highest_filled": -7.73, "lowest_empty": -1.43}, "HSE06-D3(BJ)": {"highest_filled": -8.57, "lowest_empty": -1.24}}}}, "precursor_on_the_clean_surfaces": {"Ru(0001)": {"cell": "1.01 nm², 64 atoms before the gas, 3×3 k-points and 540 eV", "doubts": ["Some of these results are doubtful; see the notes after them."], "whole_molecule": {"held_by": "10 bonds between its C and the face's Ru, 3 bonds between its Ru and the face's Ru and 1 bond between its O and the face's Ru", "shortest_distances_Å": {"its C to the face's Ru": 2.0, "its Ru to the face's Ru": 2.66, "its O to the face's Ru": 2.19}, "its_most_stretched_bond": "Ru–C, by 61%", "bader_charge_of_the_bound_molecule_e": -1.39, "binding_energy_eV": {"r²SCAN+rVV10": -4.17, "rev-vdW-DF2": -3.54, "optB88-vdW": -3.2, "spread": "0.97 eV (23%)"}, "vibrations": "calculated", "desorption": {"log10_prefactor_per_second_at_250_C": 18.9, "log10_rate_constant_per_second": {"r²SCAN+rVV10": [-32.3, -22.5, -15.8], "rev-vdW-DF2": [-24.7, -16.3, -10.7], "optB88-vdW": [-20.7, -13.1, -8.0], "spread": [11.6, 9.4, 7.8]}}}, "fastest_reaction_by_r²SCAN+rVV10_at_250_C": {"equation": "Ru(tmm)(CO)₃ → C₇H₅O₃Ru* + H*, by C–H scission", "doubts": ["Its top is the highest structure on the lowest way through all that DFT's search calculated, and may be no true saddle.", "Some of these results are doubtful; see the notes after them."], "sort": "scission of one of its C–H bonds", "lengths_at_its_top_Å": {"C–H, parting": 1.57}, "bader_charge_of_the_gas's_atoms_at_its_end_e": -1.74, "barrier_eV": {"r²SCAN+rVV10": 0.26, "rev-vdW-DF2": 0.26, "optB88-vdW": 0.31, "spread": "0.05 eV (19%)"}, "top_eV": {"r²SCAN+rVV10": -3.91, "rev-vdW-DF2": -3.27, "optB88-vdW": -2.89, "spread": "1.02 eV (26%)"}, "reaction_energy_eV": {"r²SCAN+rVV10": -4.55, "rev-vdW-DF2": -3.88, "optB88-vdW": -3.49, "spread": "1.06 eV (23%)"}, "vibrations": "calculated", "log10_prefactor_per_second_at_250_C": 13.1, "notes_on_the_results": {"doubts": ["An approximate top stands in for its transition state, so its rate is rough."]}}, "log10_rate_of_the_fastest_reaction_per_site_per_second": {"r²SCAN+rVV10": [4.2, 4.2, 4.1], "rev-vdW-DF2": [4.2, 4.2, 4.1], "optB88-vdW": [4.2, 4.2, 4.1], "spread": [0.0, 0.0, 0.0]}, "other_reactions": [{"equation": "Ru(tmm)(CO)₃ → Ru(tmm)(CO)₂* + CO*", "doubts": ["Some of these results are doubtful; see the notes after them."], "r²SCAN+rVV10": {"top_eV": -3.94, "reaction_energy_eV": -4.26}, "notes_on_the_results": {"doubts": ["At 250 °C its product mostly falls back.", "Its top has no imaginary vibration among the atoms that were moved, so it's very flat, or needs more of the face to move.", "Its reaction energy is that of a lower form of the product, to which no way was calculated."]}}], "notes_on_the_results": {"doubts": ["The bound molecule has a bond far longer than in the gas (Ru–C, by 61%), so it's only loosely called whole. Its binding, and the barriers that count from it, are those of a molecule that has already opened or partly come apart."]}}, "SiOCH": {"cell": "1.45 nm², 109 atoms before the gas, 1×1 k-points and 540 eV", "whole_molecule": {"held_by": "1 hydrogen bond between its O and the face's H", "shortest_distances_Å": {"its O to the face's H": 2.1}, "bader_charge_of_the_bound_molecule_e": 0.0, "binding_energy_eV": {"r²SCAN+rVV10": -0.62, "rev-vdW-DF2": -0.55, "optB88-vdW": -0.78, "HSE06-D3(BJ)": -0.7, "ωB97M-V": -0.64, "spread": "0.23 eV (37%)"}, "vibrations": "calculated", "desorption": {"log10_prefactor_per_second_at_250_C": 17.4, "log10_rate_constant_per_second": {"r²SCAN+rVV10": [11.4, 12.6, "at once"], "rev-vdW-DF2": [12.3, "at once", "at once"], "optB88-vdW": [9.5, 11.0, 12.0], "HSE06-D3(BJ)": [10.5, 11.8, 12.7], "ωB97M-V": [11.2, 12.4, "at once"], "spread": [2.8, null, null]}}}, "fastest_reaction_by_r²SCAN+rVV10_at_250_C": {"equation": "O–H* + Ru(tmm)(CO)₃ → O–Ru(CO)₃(tmm·H)*", "doubts": ["Some of these results are doubtful; see the notes after them."], "sort": "addition of the face's O–H to its tmm ligand and its Ru", "lengths_at_its_top_Å": {"O–H, parting": 0.99, "H–C, forming": 1.87, "Ru–O, forming": 2.7}, "bader_charge_of_the_gas's_atoms_at_its_end_e": 0.73, "barrier_eV": {"r²SCAN+rVV10": 1.07, "rev-vdW-DF2": 1.01, "optB88-vdW": 1.0, "HSE06-D3(BJ)": 1.14, "ωB97M-V": 1.27, "spread": "0.27 eV (25%)"}, "top_eV": {"r²SCAN+rVV10": 0.46, "rev-vdW-DF2": 0.47, "optB88-vdW": 0.22, "HSE06-D3(BJ)": 0.44, "ωB97M-V": 0.63, "spread": "0.41 eV (89%)"}, "reaction_energy_eV": {"r²SCAN+rVV10": -0.94, "rev-vdW-DF2": -0.77, "optB88-vdW": -1.09, "HSE06-D3(BJ)": -0.95, "ωB97M-V": -1.05, "spread": "0.32 eV (34%)"}, "vibrations": "calculated", "log10_prefactor_per_second_at_250_C": 13.0, "notes_on_the_results": {"doubts": ["By r²SCAN+rVV10 at 250 °C its product mostly falls back, so its rate rests on the assumed further step, and would be higher if that is quicker.", "Its saddle is very loose, or another motion's.", "Its reaction energy is that of a lower form of the product, to which no way was calculated."]}}, "log10_rate_of_the_fastest_reaction_per_site_per_second": {"r²SCAN+rVV10": [-6.7, -6.1, -7.2], "rev-vdW-DF2": [-6.9, -7.6, -8.6], "optB88-vdW": [-4.0, -4.6, -6.1], "HSE06-D3(BJ)": [-6.5, -6.0, -7.2], "ωB97M-V": [-8.8, -7.3, -6.6], "spread": [4.8, 3.0, 2.5]}, "other_reactions": [{"equation": "Ru(tmm)(CO)₃ → Ru(tmm)(CO)₂* + CO", "r²SCAN+rVV10": {"top_eV": 1.2, "reaction_energy_with_the_by_product_in_the_gas_eV": 1.17}}]}}, "inhibitor_on_the_clean_surfaces": {"Ru(0001)": {"cell": "1.01 nm², 64 atoms before the gas, 3×3 k-points and 510 eV", "whole_molecule": {"held_by": "3 bonds between its C and the face's Ru and 1 bond between its N and the face's Ru", "shortest_distances_Å": {"its C to the face's Ru": 2.15, "its N to the face's Ru": 2.21}, "its_most_stretched_bond": "C–C, by 4%", "bader_charge_of_the_bound_molecule_e": -0.29, "binding_energy_eV": {"r²SCAN+rVV10": -3.48, "rev-vdW-DF2": -3.03, "optB88-vdW": -2.75, "spread": "0.73 eV (21%)"}, "vibrations": "calculated", "desorption": {"log10_prefactor_per_second_at_250_C": 19.0, "log10_rate_constant_per_second": {"r²SCAN+rVV10": [-22.2, -14.3, -8.9], "rev-vdW-DF2": [-16.8, -10.0, -5.3], "optB88-vdW": [-13.5, -7.2, -3.0], "spread": [8.7, 7.1, 5.9]}}}, "fastest_reaction_by_r²SCAN+rVV10_at_250_C": {"equation": "aniline → NHPh* + H*, by N–H scission", "doubts": ["Some of these results are doubtful; see the notes after them."], "sort": "scission of its N–H bond", "lengths_at_its_top_Å": {"N–H, parting": 1.45}, "bader_charge_of_the_gas's_atoms_at_its_end_e": -1.01, "barrier_eV": {"r²SCAN+rVV10": 0.95, "rev-vdW-DF2": 0.91, "optB88-vdW": 0.94, "spread": "0.04 eV (4%)"}, "top_eV": {"r²SCAN+rVV10": -2.53, "rev-vdW-DF2": -2.12, "optB88-vdW": -1.8, "spread": "0.73 eV (29%)"}, "vibrations": "calculated and estimated", "log10_prefactor_per_second_at_250_C": 13.3, "notes_on_the_results": {"doubts": ["By r²SCAN+rVV10 at 250 °C its H could return within a second, so its rate holds only if that H is carried off.", "Its reaction energy is that of a lower form of the product, to which no way was calculated."]}}, "log10_rate_of_the_fastest_reaction_per_site_per_second": {"r²SCAN+rVV10": [4.1, 5.3, 5.3], "rev-vdW-DF2": [4.6, 5.3, 5.3], "optB88-vdW": [4.2, 5.3, 5.3], "spread": [0.5, 0.0, 0.0]}, "other_reactions": [{"equation": "aniline → C₆H₆N* + H*, by C–H scission", "r²SCAN+rVV10": {"top_eV": -2.55}}]}, "SiOCH": {"cell": "1.45 nm², 109 atoms before the gas, 1×1 k-points and 540 eV", "whole_molecule": {"held_by": "1 hydrogen bond between its N and the face's H and 1 hydrogen bond between its H and the face's O", "shortest_distances_Å": {"its N to the face's H": 1.87, "its H to the face's O": 2.24}, "bader_charge_of_the_bound_molecule_e": 0.06, "binding_energy_eV": {"r²SCAN+rVV10": -0.93, "rev-vdW-DF2": -0.91, "optB88-vdW": -1.13, "HSE06-D3(BJ)": -1.05, "ωB97M-V": -0.98, "spread": "0.22 eV (24%)"}, "vibrations": "calculated", "desorption": {"log10_prefactor_per_second_at_250_C": 17.6, "log10_rate_constant_per_second": {"r²SCAN+rVV10": [7.8, 9.7, 10.9], "rev-vdW-DF2": [8.1, 9.9, 11.1], "optB88-vdW": [5.4, 7.8, 9.3], "HSE06-D3(BJ)": [6.3, 8.5, 9.9], "ωB97M-V": [7.2, 9.2, 10.5], "spread": [2.7, 2.1, 1.8]}}}, "fastest_reaction_by_r²SCAN+rVV10_at_250_C": {"equation": "aniline → NHPh* + H*, by N–H scission, opening one of the face's Si–O bonds", "doubts": ["Some of these results are doubtful; see the notes after them."], "sort": "scission of its N–H bond", "lengths_at_its_top_Å": {"N–H, parting": 1.48, "O–Si, parting": 1.95, "H–O, forming": 1.08, "N–Si, forming": 1.84}, "bader_charge_of_the_gas's_atoms_at_its_end_e": -0.11, "barrier_eV": {"r²SCAN+rVV10": 1.51, "rev-vdW-DF2": 1.56, "optB88-vdW": 1.6, "HSE06-D3(BJ)": 1.48, "ωB97M-V": 1.52, "spread": "0.12 eV (8%)"}, "top_eV": {"r²SCAN+rVV10": 0.58, "rev-vdW-DF2": 0.65, "optB88-vdW": 0.48, "HSE06-D3(BJ)": 0.43, "ωB97M-V": 0.53, "spread": "0.22 eV (38%)"}, "vibrations": "calculated", "log10_prefactor_per_second_at_250_C": 12.2, "notes_on_the_results": {"doubts": ["By r²SCAN+rVV10 at 250 °C its product mostly falls back, so its rate rests on the assumed further step, and would be higher if that is quicker."]}}, "log10_rate_of_the_fastest_reaction_per_site_per_second": {"r²SCAN+rVV10": [-7.3, -8.1, -7.2], "rev-vdW-DF2": [-9.6, -8.7, -7.4], "optB88-vdW": [-7.5, -7.0, -5.9], "HSE06-D3(BJ)": [-6.1, -7.3, -6.7], "ωB97M-V": [-6.7, -7.5, -7.1], "spread": [3.5, 1.7, 1.5]}, "other_reactions": [{"equation": "OH* + aniline → NHPh* + H₂O", "r²SCAN+rVV10": {"top_eV": 0.83, "reaction_energy_with_the_by_product_in_the_gas_eV": 0.24}}]}}, "inhibitor_layers": {"Ru(0001)": {"form": "a layer of C₆H₆N from aniline, held by N–Ru and C–Ru bonds (aniline → C₆H₆N* + ½ H₂)", "molecules_in_the_cell": 3, "molecules_per_nm2": 1.9, "height_Å": 2.6, "bonds_to_the_face": {"N–Ru": {"for_each_molecule": 1.0, "mean_Å": 2.14}, "C–Ru": {"for_each_molecule": 4.7, "mean_Å": 2.28}}, "share_of_the_face_hidden_from_above": 0.74, "widest_opening_from_above_Å": 3.6, "widest_opening_with_one_missing_Å": 6.8, "energy_of_adding_the_first_eV": {"r²SCAN+rVV10": -2.85, "rev-vdW-DF2": -2.47, "optB88-vdW": -2.26, "spread": "0.59 eV (21%)"}, "loss_by_H₂": {"equation": "C₆H₆N* + H₂ → aniline + H*", "doubts": ["Some of these results are doubtful; see the notes after them."], "top_eV": {"rev-vdW-DF2": -0.07, "optB88-vdW": 0.04}, "note": "In r²SCAN+rVV10 its top is crossed far faster than this, and the rate is set by the escape of what leaves.", "reaction_energy_with_the_by_product_adsorbed_eV": {"rev-vdW-DF2": -0.86, "optB88-vdW": -0.77}, "reaction_energy_with_the_by_product_in_the_gas_eV": {"r²SCAN+rVV10": 1.84, "rev-vdW-DF2": 1.58, "optB88-vdW": 1.45, "spread": "0.39 eV (21%)"}, "vibrations": "calculated", "log10_rate_per_molecule_per_second": {"r²SCAN+rVV10": [-14.5, -9.3, -6.3], "rev-vdW-DF2": [-10.7, -6.8, -4.2], "optB88-vdW": [-9.2, -5.6, -3.2], "spread": [5.3, 3.7, 3.1]}, "notes_on_the_results": {"doubts": ["The layer is crowded, in that its weakest molecule gains 0.5 eV less than a lone one in r²SCAN+rVV10. Any one molecule's loss can relieve that, so a fast loss may only thin the layer."]}}}, "SiOCH": {"form": "a layer of C₆H₆N and H from aniline, held by N–Si bonds, in which each molecule has opened one of the face's own bonds (aniline → C₆H₆N* + H*)", "doubts": ["Some of these results are doubtful; see the notes after them."], "height_Å": 5.3, "bonds_to_the_face": {"N–Si": {"for_each_molecule": 1.0, "mean_Å": 1.73}}, "hydrogen_bonds": {"the face's O–H to its N": {"for_each_molecule": 0.2, "mean_Å": 1.81}}, "share_of_the_face_hidden_from_above": 0.88, "widest_opening_from_above_Å": 2.2, "widest_opening_with_one_missing_Å": 3.1, "face's_protons_left_in_the_cell": {"O–H": 8}, "energy_of_adding_the_first_eV": {"r²SCAN+rVV10": -0.95, "rev-vdW-DF2": -0.88, "optB88-vdW": -1.04, "HSE06-D3(BJ)": -1.04, "ωB97M-V": -0.98, "spread": "0.16 eV (17%)"}, "notes_on_the_results": {"doubts": ["By r²SCAN+rVV10 this form wouldn't be taken up in 100 s at 100 Pa and then stay for a second, between 100 and 300 °C, so the layer may not form.", "Its first molecule's energy is -0.95 eV in r²SCAN+rVV10, where the separate calculation of its reactions on the clean face gave -0.54, at another site or in another pose or cell.", "The layer with a hole lies 0.5 eV above the best packing of as many molecules, and one of its face's atoms is 3.3 Å from its place on the clean face. So the hole may be more reactive than a site that was never filled."]}}}, "precursor_on_a_full_layer": {"Ru(0001)": {"cell": "1.57 nm², with 139 atoms in the slab and its layer, 2×2 k-points and a cutoff of 540 eV", "not_searched": ["No further reaction was searched, since in the learned potential the precursor reacts freely with the face itself."], "whole_molecule": {"held_by": "bonding of its C to the face's Ru, bonding of its Ru to the face's Ru, bonding of its O to the face's Ru and hydrogen bonding of its O to an inhibitor's H", "shortest_distances_Å": {"its C to the face's Ru": 1.94}, "height_of_its_Ru_above_the_undisturbed_layer's_highest_heavy_atom_Å": 0.1, "bader_charge_of_the_bound_molecule_e": -1.5, "binding_energy_eV": {"r²SCAN+rVV10": -3.82, "rev-vdW-DF2": -3.33, "optB88-vdW": -3.19, "spread": "0.63 eV (16%)"}, "vibrations": "estimated", "desorption": {"log10_prefactor_per_second_at_250_C": 20.4, "log10_rate_constant_per_second": {"r²SCAN+rVV10": [-24.7, -16.1, -10.2], "rev-vdW-DF2": [-18.9, -11.3, -6.3], "optB88-vdW": [-17.1, -9.9, -5.1], "spread": [7.6, 6.2, 5.1]}}}, "fastest_reaction_by_r²SCAN+rVV10_at_250_C": {"equation": "Ru(tmm)(CO)₃ → Ru(tmm)(CO)₂* + CO*", "doubts": ["Some of these results are doubtful; see the notes after them."], "sort": "scission of its Ru–CO bond", "lengths_at_its_top_Å": {"Ru–C, parting": 2.75}, "barrier_eV": {"r²SCAN+rVV10": 0.11, "rev-vdW-DF2": 0.12, "optB88-vdW": 0.13, "spread": "0.02 eV (18%)"}, "top_eV": {"r²SCAN+rVV10": -3.72, "rev-vdW-DF2": -3.21, "optB88-vdW": -3.06, "spread": "0.66 eV (18%)"}, "reaction_energy_eV": {"r²SCAN+rVV10": -4.05, "rev-vdW-DF2": -3.57, "optB88-vdW": -3.37, "spread": "0.68 eV (17%)"}, "vibrations": "estimated", "log10_prefactor_per_second_at_250_C": 12.9, "notes_on_the_results": {"doubts": ["By r²SCAN+rVV10 at 250 °C its product mostly falls back, so its rate rests on the assumed further step, and would be higher if that is quicker."]}}, "log10_rate_of_the_fastest_reaction_per_site_per_second": {"r²SCAN+rVV10": [2.9, 2.4, 2.0], "rev-vdW-DF2": [2.9, 2.4, 2.1], "optB88-vdW": [2.3, 1.9, 1.6], "spread": [0.6, 0.5, 0.5]}}, "SiOCH": "It wasn't calculated, since this layer isn't shown to stay at any of these temperatures, by any of the methods."}, "precursor_on_a_layer_with_one_molecule_missing": {"Ru(0001)": {"cell": "1.57 nm², with 126 atoms in the slab and its layer, 2×2 k-points and a cutoff of 540 eV", "not_searched": ["No further reaction was searched, since in the learned potential the precursor reacts freely with the face itself."], "whole_molecule": {"held_by": "bonding of its C to the face's Ru, bonding of its Ru to the face's Ru and bonding of its O to the face's Ru", "shortest_distances_Å": {"its C to the face's Ru": 1.94}, "height_of_its_Ru_above_the_undisturbed_layer's_highest_heavy_atom_Å": 0.1, "bader_charge_of_the_bound_molecule_e": -1.24, "binding_energy_eV": {"r²SCAN+rVV10": -4.12, "rev-vdW-DF2": -3.48, "optB88-vdW": -3.31, "spread": "0.81 eV (20%)"}, "vibrations": "estimated", "desorption": {"log10_prefactor_per_second_at_250_C": 18.9, "log10_rate_constant_per_second": {"r²SCAN+rVV10": [-30.0, -20.6, -14.3], "rev-vdW-DF2": [-22.3, -14.4, -9.1], "optB88-vdW": [-20.3, -12.8, -7.7], "spread": [9.7, 7.8, 6.6]}}}, "fastest_reaction_by_r²SCAN+rVV10_at_250_C": {"equation": "Ru(tmm)(CO)₃ → Ru(tmm)(CO)₂* + CO*", "doubts": ["Some of these results are doubtful; see the notes after them."], "sort": "scission of its Ru–CO bond", "lengths_at_its_top_Å": {"Ru–C, parting": 2.36}, "barrier_eV": {"r²SCAN+rVV10": 0.18, "rev-vdW-DF2": 0.15, "optB88-vdW": 0.12, "spread": "0.06 eV (33%)"}, "top_eV": {"r²SCAN+rVV10": -3.94, "rev-vdW-DF2": -3.33, "optB88-vdW": -3.19, "spread": "0.75 eV (19%)"}, "reaction_energy_eV": {"r²SCAN+rVV10": -4.14, "rev-vdW-DF2": -3.57, "optB88-vdW": -3.38, "spread": "0.76 eV (18%)"}, "vibrations": "estimated", "log10_prefactor_per_second_at_250_C": 12.9, "notes_on_the_results": {"doubts": ["By r²SCAN+rVV10 at 250 °C its product mostly falls back, so its rate rests on the assumed further step, and would be higher if that is quicker, as when its parts move apart on the metal or one of them desorbs."]}}, "log10_rate_of_the_fastest_reaction_per_site_per_second": {"r²SCAN+rVV10": [0.5, 0.4, 0.4], "rev-vdW-DF2": [1.3, 1.1, 1.0], "optB88-vdW": [1.1, 0.9, 0.8], "spread": [0.8, 0.7, 0.6]}}, "SiOCH": "It wasn't calculated, since this layer isn't shown to stay at any of these temperatures, by any of the methods."}, "comparison": {"about": "These are calculated steps on ideal slabs, and no forecast of whether or where a film grows, even where the methods agree. A rule that we built on such steps called 22 of 50 published cases of selective deposition rightly (44%), where always saying “no selectivity” gets 25. What follows comes from the same states as the rates above. The precursor's uptake is how often an empty site gains it for at least a second. Where the bound molecule stays that long, every collision is assumed to count, less any that a calculated saddle before that state turns back. Otherwise it's the collisions times the chance of its likeliest reaction that leaves its central atom there. It has a range where a product can fall back or carry that atom off, or where the whole molecule, if it ignored its neighbours, would fill most sites but leaves within a second, as the further step that uses that state up takes a second or no time. Where r²SCAN+rVV10 has a by-product leave within that second, its calculated exit is the further step, and gives no range. By our own criterion the inhibitor stays where a lone molecule takes the layer's form within 100 s at 100 Pa, and then can't return to the gas within a second. A form that loses an H to a metal, or an acidic one to a bare metallic nitride's N or a metal's adsorbed O (whose hop to the metal is assumed), stays instead unless it's over 0.2 eV uphill in free energy, with that H adsorbed or gone as H₂ at 0.1 Pa, and always where we lack the H's energy. The layer is then taken to be complete, unless heat removes one of its molecules, or takes one over the top of a scission on a metal (other than a β hydrogen's), within a second, which may only thin it, and the precursor then has no rate. Nor has it where a form that wouldn't last crosses such a top, or loses one of two fragments other than H, sooner than it returns to the gas. Otherwise, where no form stays the surface is taken to be clean, though a few molecules may still break there, and where only another form does, whose layer wasn't calculated, the precursor has no rate. A layer is full by our own cut-off on what a further molecule gains, and a missing molecule's site is as it was before the inhibitor came. Further bonds, cross-links and reactions of a molecule's leftover ligands are left out, and only a few sorts of loss were searched. A form that has given off a by-product is assumed not to return, though on a hydroxylated oxide it might, by taking a neighbouring OH's proton.", "the_inhibitor's_fate": {"Ru(0001)": {"note": "These leave out its decomposition, which has no calculated rate.", "r²SCAN+rVV10": ["stays unless it decomposes", "stays unless it decomposes", "stays unless it decomposes"], "rev-vdW-DF2": ["stays unless it decomposes", "stays unless it decomposes", "stays unless it decomposes"], "optB88-vdW": ["stays unless it decomposes", "stays unless it decomposes", "stays unless it decomposes"]}, "SiOCH": {"r²SCAN+rVV10": ["doesn't stay by the paths that were found", "doesn't stay by the paths that were found", "doesn't stay"], "rev-vdW-DF2": ["doesn't stay by the paths that were found", "doesn't stay by the paths that were found", "doesn't stay"], "optB88-vdW": ["doesn't stay by the paths that were found", "doesn't stay by the paths that were found", "doesn't stay"], "HSE06-D3(BJ)": ["doesn't stay by the paths that were found", "doesn't stay by the paths that were found", "doesn't stay"], "ωB97M-V": ["doesn't stay by the paths that were found", "doesn't stay by the paths that were found", "doesn't stay"]}}, "log10_of_the_precursor's_uptake_on_Ru(0001)_over_that_on_SiOCH": {"without the inhibitor": {"r²SCAN+rVV10": [11.0, 10.3, "8.9 to 11.4"], "rev-vdW-DF2": [11.2, "9.9 to 11.8", "9.0 to 12.7"], "optB88-vdW": [8.2, "7.5 to 8.8", "7.0 to 10.2"], "spread": [3.0, 3.0, 2.5]}}, "at_250_C": {"the inhibitor": "By r²SCAN+rVV10, on Ru(0001) the inhibitor stays unless it decomposes, and on SiOCH it doesn't stay by the paths that were found. On Ru(0001) one more molecule would still lower the free energy, by about 0.2 eV, so a real layer may be denser, and may block better. On Ru(0001) no rate is given for the layer's loss by heat. The film's own surface is like Ru(0001), so in this model further doses of the inhibitor would fare on the film as they do there.", "without the inhibitor": "By r²SCAN+rVV10, on Ru(0001) the precursor binds by 4.2 eV and stays, and is assumed to be taken up at every collision, which is an upper limit, as any barrier on its way in is left out. On Ru(0001) its bound state already has a bond far longer than in the gas, and so is partly reacted. On SiOCH the precursor is taken up by reacting (O–H* + Ru(tmm)(CO)₃ → O–Ru(CO)₃(tmm·H)*), at about 10^-6 s⁻¹. On SiOCH that reaction may have an easier way than the one that is given, so the rate may be too low. Its calculated uptake is at least tenfold faster on Ru(0001) by all 3 methods."}}, "run_times": {"about": "Measured hours of all the calculations that this pair draws on, most of which other records share. A card is a GPU.", "programs": ["dft", "dft", "PET-MAD-S 1.6.0", "simple-dftd3 1.7"], "r²SCAN+rVV10": {"core_hours": 1063.77}, "rev-vdW-DF2": {"core_hours": 142.79}, "optB88-vdW": {"core_hours": 150.17}, "HSE06-D3(BJ)": {"core_hours": 2.0, "card_hours": 0.12}, "ωB97M-V": {"core_hours": 4.7, "card_hours": 0.23}, "searches, and other runs": {"core_hours": 465.85, "card_hours": 0.22}}}